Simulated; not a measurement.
{"formula": "La3Ti2TaO11", "space_group": "Pmc2_1", "property": "band gap under pressure", "method": {"name": "r²SCAN, from cells of slightly less and more volume with the shape and atoms relaxed, at 0 K", "program": "dft", "known_error": "In our tests of r²SCAN on nine mostly stiff crystals without moments, the gap's dE/d ln V was on average 1.0 eV from the measured one and its dE/dP 7 meV per GPa, though a soft crystal's error per GPa can be many times that."}, "notes": ["The slopes leave out spin–orbit coupling, which can change them.", "The remaining notes are on the crystal's structure and ground state.", "In a wide-gap oxide of Ti, V, Nb, Ta, Mo or W, the gap in r²SCAN is typically 0 to 15% below the measured edge of absorption, by our tests."], "structure": {"cell": {"a": 3.928, "b": 20.165, "c": 5.601}, "sites": [["La", "2a", 0, 0.0663, 0], ["La", "2a", 0, 0.2564, 0.4187], ["La", "2b", 0.5, 0.3749, 0.9068], ["Ti", "2b", 0.5, 0.077, 0.4987], ["Ti", "2b", 0.5, 0.2061, -0.0382], ["Ta", "2a", 0, 0.4375, 0.4509], ["O", "2a", 0, 0.0631, 0.5296], ["O", "2a", 0, 0.1943, 0.0025], ["O", "2a", 0, 0.3545, 0.6584], ["O", "2a", 0, 0.3806, 0.1817], ["O", "2a", 0, 0.4775, 0.7956], ["O", "2b", 0.5, 0.0143, 0.2392], ["O", "2b", 0.5, 0.1167, 0.8191], ["O", "2b", 0.5, 0.1485, 0.312], ["O", "2b", 0.5, 0.2562, 0.6978], ["O", "2b", 0.5, 0.2783, 0.1752], ["O", "2b", 0.5, 0.4364, 0.4844]], "relaxed_in": "r²SCAN", "starting_structure": "a calculated one from the Materials Project"}, "values": {"gap_slope_with_pressure_meV_per_GPa": -14.5, "gap_slope_with_log_volume_eV": 1.91, "least_direct_gap_slope_with_log_volume_eV": 4.26, "hydrostatic_bulk_modulus_GPa": 132}, "ground_state": {"method": "r²SCAN", "program": "dft", "energy_above_hull_meV_per_atom": 7, "band_gap_eV": 3.3, "band_gap_with_spin_orbit_eV": 3.29, "magnetic_order": "none"}, "notes_on_the_results": {"notes": ["With 2% less and more volume (steps of 0.02 in ln V), and the shape and atoms relaxed, the pressure changes by +2.77 and −2.52 GPa, which is a bulk modulus of 132 GPa. Each 1% of volume changes a by 0.07%, b by 0.50% and c by 0.42%.", "The r²SCAN gap changes by −42 meV when squeezed and by +35 meV when stretched, so dE/d ln V is 1.91 eV and dE/dP is −14.5 meV per GPa.", "The least direct gap changes by −88 meV when squeezed and by +82 meV when stretched, so its dE/d ln V is 4.26 eV and its dE/dP is −32.2 meV per GPa."]}, "run_times": {"this_property": ["r²SCAN relaxation in a fixed cell, 8 runs (34 atoms, 96 k-points): from 62 s to 2.1 min (both of those: 6 steps) on 16 vCPUs, summing to 13 min.", "r²SCAN single point with band energies, 3 runs (34 atoms, 20 k-points): from 20 s to 23 s (both of those: bands at 37 k-points) on 16 vCPUs (AMD EPYC), summing to 66 s.", "Together these used 3.7 vCPU-hours."]}}